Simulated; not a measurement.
{"formula": "MgIr8", "space_group": "I4/mmm", "property": "optical response and colour of a metal", "method": {"name": "r²SCAN", "program": "dft", "known_error": "In our tests on 21 metals, its reflectance near 633 nm missed the measured one by 4 percentage points in the median, but by 19 to 28 in copper, TiN and AuAl₂, and in an earlier test by 38 in VN."}, "notes": ["The spectrum is that of independent particles, without local fields or spin–orbit coupling. The free electrons' damping isn't calculated, but taken as 0.1 eV. The transitions between bands are smeared by 0.1 eV, and their lifetimes, which would smooth peaks and dips, are left out.", "A reflectance is a flat surface's at normal incidence, and the colour is that of its mirror reflection in daylight. They and ε are means over polarisations. The film is free-standing and has that mean ε, and the sunlight is AM1.5G. The sphere is far smaller than the wavelength, and a value for a range is a mean over photon energy.", "The lowest plasmon is taken as the first energy at which ε₁ rises through zero with an ε₂ under 2, or under 5 if that zero is sharp."], "values": {"unscreened_plasma_energy_of_free_electrons_eV": 3.97, "least_unscreened_plasma_energy_over_polarisations_eV": 3.3, "polarisation_of_plasmon_and_onset": "along c", "lowest_plasmon_eV": null, "interband_onset_eV": null, "reflectance_percent": {"450 nm": 67, "550 nm": 70, "633 nm": 72, "650 nm": 72}, "permittivity_at_633_nm": {"ε1": -17, "ε2": 37}, "interband_ε2": {"0.5 eV": 242, "0.75 eV": 156, "1 eV": 79, "1.25 eV": 59, "1.5 eV": 47, "2 eV": 36, "3 eV": 21, "5 eV": 6.7}, "plasmonic_quality_−ε1/ε2_at_633_nm": 0.46, "colour_CIELAB": {"L*": 87, "a*": 1, "b*": 3, "C*": 3}, "sunlight_absorbed_by_an_opaque_piece_percent": 26, "daylight_through_a_10_nm_film_percent": 11, "width_of_hyperbolic_range_eV": 0.0, "absorption_of_a_small_sphere_in_water_um2_per_um3": {"400 to 700 nm": 8.8, "700 to 1350 nm": 2.3}, "mean_interband_ε2_from_800_to_2500_nm": 107}, "structure": {"cell": {"a": 8.186, "c": 3.861}, "sites": [["Mg", "2a", 0, 0, 0], ["Ir", "8h", 0.3277, 0.3277, 0], ["Ir", "8i", 0.3319, 0, 0]], "relaxed_in": "r²SCAN", "starting_structure": "a calculated one from the Open Quantum Materials Database"}, "ground_state": {"method": "r²SCAN", "program": "dft", "energy_above_hull_meV_per_atom": 98, "magnetic_order": "none"}, "notes_on_the_results": {"notes": ["The free electrons' plasma energy is 3.97 eV (3.3 across c and 5.1 along c). The plasmon is given for light polarised along c, where the crystal conducts best. That polarisation's ε₁ first rises through zero at 7.73 eV, but with an ε₂ of 3.9 that is too damped to count as a plasmon. With such a loss a zero counts only if its width is under a fifth of its energy, and this one's width is 4.78 eV. That polarisation has no plasmon up to 24 eV.", "For light polarised along c, the ε₂ of the transitions between bands is already over 1 at 0.3 eV, the lowest energy that is looked at, so no onset is given.", "The absorption of a small sphere of it in water has no strong, clear peak between 0.5 and 5 eV, but rises to 61 μm² per μm³ by 5 eV. The sphere's plasmon needs ε₁ near −3.5 and a small ε₂.", "From 0.3 eV, the lowest energy that is looked at, to 0.51 eV, ε₁ is negative for one polarisation and positive for another, and that is the widest of several such stretches. But to count as hyperbolic it has to be larger in size than ε₂ in both, and no such range is 0.05 eV wide. Within that stretch it comes nearest at 0.41 eV, where ε is 27 + 276i across c and −147 + 292i along c."]}, "run_times": {"this_property": ["r²SCAN single point with independent-particle optics (9 atoms, 648 k-points, 155 bands, k·p interpolation between the k-points): 3.0 min on 4 vCPUs (Intel Xeon)."]}}